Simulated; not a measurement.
{"formula": "YSe2S", "space_group": "Cmcm", "property": "orbital make-up of the electronic states", "method": {"name": "r²SCAN+rVV10, with Löwdin's projections of the states", "program": "our DFT code", "known_error": "In our tests on 61 crystals, our DFT code and VASP agreed within 0.05 eV on a centre and 1 point on a share nine times in ten, but another choice of orbitals often changes a share by 10 to 60% of itself, and typically moves a centre by 0.1 eV, or by 0.3 for an early metal's d and 0.7 for a metal's p."}, "notes": ["Our DFT code projects the states on free atoms' orbitals, made orthogonal by Löwdin's method, and our own script averages over energy, so counts and shares are approximate.", "A shell's centre is the mean energy of the middle 80% of its filled states, over all its element's atoms, and its marks are the means around their 10% and 90% points. Its count includes its share of the bonds, so a formally empty shell has one too.", "Energies are from the Fermi level, and states are counted down to −17 eV. A shell may have gaps between its marks, so its centre is a mean and needn't be a level. Weight in a distant band can pull a mark far out, and the centre too.", "Densities of states are of both spins, and are converged to about 5%, except beside narrow peaks and in dips. Those at the Fermi level are averaged over about 0.1 eV, so beside a steep edge they take in its tail.", "The rest of the states lies in shells that aren't named, such as most elements' outer s, or in no orbital, as between the atoms. Most metals' empty p shells aren't projected on, so their neighbours' counts and shares take in part of that weight.", "The d shell of Y is wide enough to take in part of the neighbours' states, so its weight in the filled states and at the Fermi level can be too high.", "These states are calculated without spin–orbit coupling, which would split Se 4p."], "structure": {"cell": {"a": 3.833, "b": 23.759, "c": 3.844}, "sites": [["Y", "4c", 0, 0.1757, 0.25], ["Se", "4c", 0, 0.5742, 0.25], ["Se", "4c", 0, 0.9258, 0.25], ["S", "4c", 0, 0.2946, 0.25]], "relaxed_in": "r²SCAN+rVV10", "starting_structure": "a calculated one from the Alexandria database"}, "values": {"filled_shells": {"Y 4d": {"electrons_per_atom": 1.9, "centre_eV": null, "lower_mark_eV": null, "upper_mark_eV": -1.4}, "Se 4p": {"electrons_per_atom": 4.1, "centre_eV": -3.4, "lower_mark_eV": null, "upper_mark_eV": -1.0}, "S 3p": {"electrons_per_atom": 4.7, "centre_eV": -2.96, "lower_mark_eV": -4.6, "upper_mark_eV": -1.5}}, "states_at_the_fermi_level_per_eV_per_atom": 0.15, "mean_states_per_eV_per_atom_in_ranges_from_the_fermi_level": {"−1.5 to 0 eV": 0.37, "−0.3 to 0 eV": 0.15, "0 to 0.3 eV": 0.15, "0 to 1.5 eV": 0.15}, "shares_at_the_fermi_level_percent": {"Se 4p": 84, "S 3p": 3, "Y 4d": 3, "the rest": 10}, "states_at_the_fermi_level_per_eV_per_atom_of_its_element": {"Y 4d": 0.015, "Se 4p": 0.24, "S 3p": 0.019}}, "ground_state": {"method": "r²SCAN+rVV10", "program": "our DFT code", "energy_above_hull_meV_per_atom": 0, "magnetic_order": "none"}, "notes_on_the_results": {"notes": ["Part of Y 4d lies far down, among the s bands, which pull its lower mark down to −12.7 eV, and can pull its centre too, which comes out at −4.12 eV, so neither is given as a value.", "Part of Se 4p lies far down, among the s bands, which pull its lower mark down to −7.1 eV, so that isn't given as a value.", "Within 1.5 eV of the Fermi level the density of states, per eV and atom and averaged over about 0.1 eV, is highest (0.73) at −1.45 eV. Within 1.5 eV of the Fermi level it is lowest (0.15) at the Fermi level."]}, "run_times": {"this_property": ["Our DFT code, r²SCAN+rVV10 single point with density of states (8 atoms, 9×9×9 k-mesh, 17×17×17 k-mesh for the density of states): 39 s on 16 vCPUs (AMD EPYC)."]}}